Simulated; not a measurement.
{"formula": "MnFeSn4", "space_group": "I422", "property": "orbital make-up of the electronic states", "method": {"name": "r²SCAN, with Löwdin's projections of the states", "program": "our DFT code", "known_error": "In our tests on 61 crystals, our DFT code and VASP agreed within 0.05 eV on a centre and 1 point on a share nine times in ten, but another choice of orbitals often changes a share by 10 to 60% of itself, and typically moves a centre by 0.1 eV, or by 0.3 for an early metal's d and 0.7 for a metal's p."}, "notes": ["Our DFT code projects the states on free atoms' orbitals, made orthogonal by Löwdin's method, and our own script averages over energy, so counts and shares are approximate.", "A shell's centre is the mean energy of the middle 80% of its filled states, over all its element's atoms, and its marks are the means around their 10% and 90% points. Its count includes its share of the bonds, so a formally empty shell has one too.", "Energies are from the Fermi level, and states are counted down to −12 eV, or −17 for Sn 5s and Sn 5p. A shell may have gaps between its marks, so its centre is a mean and needn't be a level. Weight in a distant band can pull a mark far out, and the centre too.", "Densities of states are of both spins, and are converged to about 5%, except beside narrow peaks and in dips. Those at the Fermi level are averaged over about 0.1 eV, so beside a steep edge they take in its tail.", "The rest of the states lies in shells that aren't named, such as most elements' outer s, or in no orbital, as between the atoms. Most metals' empty p shells aren't projected on, so their neighbours' counts and shares take in part of that weight.", "These states are calculated without spin–orbit coupling, which would split Sn 5p.", "The remaining notes are on the crystal's structure and ground state.", "r²SCAN puts the magnetic metals Cr, Fe and Co too low in energy beside many of their compounds, so one that has been made can seem unstable, most of all where that element is among its competing phases. r²SCAN puts grey tin, the reference for Sn, about 0.1 eV per atom too far below white tin, the metal (against the real difference in Mehl et al., arXiv:2010.07168). So a metal's formation energy can be about 0.1 eV too high for each Sn atom, as our fit to measured intermetallics also finds, with a wide scatter. That changes its energy above the hull only where elemental Sn is a competing phase.", "r²SCAN can give a metal moments that are too large, or that the real one lacks, and can choose the wrong order."], "caution": "The crystal's structure or ground state is in some doubt; see the notes after the results.", "values": {"filled_shells": {"Mn 3d": {"electrons_per_atom": 5.8, "centre_eV": -2.74, "lower_mark_eV": -4.4, "upper_mark_eV": -0.9}, "Fe 3d": {"electrons_per_atom": 6.8, "centre_eV": -2.53, "lower_mark_eV": -4.2, "upper_mark_eV": -0.7}, "Sn 5s": {"electrons_per_atom": 1.6, "centre_eV": -7.15, "lower_mark_eV": -10.5, "upper_mark_eV": -2.4}, "Sn 5p": {"electrons_per_atom": 2.6, "centre_eV": -3.58, "lower_mark_eV": -8.6, "upper_mark_eV": -0.8}}, "states_at_the_fermi_level_per_eV_per_atom": 0.46, "mean_states_per_eV_per_atom_in_ranges_from_the_fermi_level": {"−1.5 to 0 eV": 0.64, "−0.3 to 0 eV": 0.46, "0 to 0.3 eV": 0.41, "0 to 1.5 eV": 0.55}, "shares_at_the_fermi_level_percent": {"Sn 5p": 39, "Fe 3d": 26, "Mn 3d": 24, "Sn 5s": 6, "the rest": 6}, "states_at_the_fermi_level_per_eV_per_atom_of_its_element": {"Mn 3d": 0.67, "Fe 3d": 0.72, "Sn 5s": 0.04, "Sn 5p": 0.27}}, "structure": {"cell": {"a": 6.663, "c": 5.406}, "sites": [["Mn", "2a", 0, 0, 0], ["Fe", "2b", 0, 0, 0.5], ["Sn", "8j", 0.3385, 0.8385, 0.25]], "relaxed_in": "r²SCAN", "starting_structure": "a calculated one from the Materials Project"}, "ground_state": {"method": "r²SCAN", "program": "our DFT code", "energy_above_hull_meV_per_atom": 88, "magnetic_order": "antiferromagnetic"}, "notes_on_the_results": {"notes": ["Within 1.5 eV of the Fermi level the density of states, per eV and atom and averaged over about 0.1 eV, is highest (0.87) at −1.10 eV. Within 1.5 eV of the Fermi level it is lowest (0.37) at +0.30 eV.", "The remaining notes are on the crystal's structure and ground state.", "In its magnetic order, a distortion strains the crystal by up to 0.2% and shifts atoms by up to 0.01 Å, which is averaged out in the structure that is given."]}, "run_times": {"this_property": ["Our DFT code, r²SCAN single point with density of states (12 atoms, 256 k-points, 1,372-point k-mesh for the density of states, spin-polarised): 89 s on 16 vCPUs (AMD EPYC)."]}}